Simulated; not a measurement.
{"formula": "Be5Te3Se2", "space_group": "I-4m2", "property": "point defect", "of": {"defect": "interstitial Be"}, "method": {"name": "r²SCAN supercell at one k-point, searched from several starting structures in PBEsol, corrected for its size, and set against HSE06's band edges", "program": "VASP 6.6.1, with our DFT code for the band edges and the permittivity, and pydefect 0.10.1 for the correction"}, "notes": ["Charges from +2 to 0 were calculated, in a supercell of 90 atoms whose images lie 11.6 Å apart. There, at one mean-value k-point, away from Γ, VASP relaxed seven defect structures with PBEsol, and then, with r²SCAN, the best at each charge that the defect held. A relaxation stops, often at its first step in the second functional, once it is predicted to gain under 4 meV more in the first or 8 meV in the second, and that gain is counted. One that runs out of steps may have up to 50 meV left. The size correction (after Kumagai and Oba) uses a static permittivity of 8.0 to 8.2 by axis.", "The remaining notes are on the crystal's structure and ground state.", "The gap in r²SCAN is typically 20 to 30% too narrow, by our tests.", "With spin–orbit coupling a gap in r²SCAN is usually too narrow, so it needn't be nearer the real one than the gap without."], "caution": "Some of these results are doubtful; see the notes after them.", "structure": {"cell": {"a": 3.871, "c": 27.197}, "sites": [["Be", "2a", 0, 0, 0], ["Be", "4e", 0, 0, 0.1968], ["Be", "4e", 0, 0, 0.4098], ["Te", "2c", 0, 0.5, 0.25], ["Te", "4f", 0, 0.5, 0.6437], ["Se", "4f", 0, 0.5, 0.0451]], "relaxed_in": "r²SCAN", "starting_structure": "a calculated one, made by putting other elements into a structure from the Materials Project or the Crystallography Open Database and relaxing it with the learned potential PET-OMat"}, "values": {"host_band_gap_eV": 2.66, "stable_charges": [2, 1, 0], "further_charges_may_be_stable": true, "transition_levels": [{"charges": "+2/+1", "above_valence_band_eV": 1.3, "below_conduction_band_eV": 1.35}, {"charges": "+1/0", "above_valence_band_eV": 2.07, "below_conduction_band_eV": 0.58}], "formation_energy_with_fermi_level_at_valence_band_top_eV": {"+2": 0.94, "+1": 2.24, "0": 4.31}, "formation_energy_with_fermi_level_in_mid_gap_eV": 3.57, "growth_for_these_energies": {"favours_the_defect": "most", "chemical_potentials_from_elements_at_0_K_eV": {"Be": 0.0}, "in_equilibrium_with": ["the phases into which the crystal would decompose, in its place", "elemental Be"]}, "opposite_growth": {"chemical_potentials_from_elements_at_0_K_eV": {"Be": -0.93}, "in_equilibrium_with": ["the phases into which the crystal would decompose, in its place", "elemental Te", "solid BeTe from the Materials Project"], "adds_to_formation_energy_eV": 0.93}, "unpaired_electrons": {"+2": 0, "+1": 1, "0": 0}, "capture_of_a_carrier": {"charge_before": 2, "captures": "electron", "zero_phonon_line_eV": 1.35, "relaxation_energy_eV": 0.55, "mean_phonon_energy_meV": null, "huang_rhys_factor": null, "classical_barrier_to_nonradiative_capture_eV": null, "emission_peak_if_radiative_eV": 0.81, "emission_width_at_300_K_eV": 0.4}}, "ground_state": {"method": "r²SCAN", "program": "our DFT code", "energy_above_hull_meV_per_atom": 34, "magnetic_order": "none"}, "notes_on_the_results": {"notes": ["Aligned by the mean electrostatic potential, HSE06's valence-band top lies 0.30 eV below r²SCAN's, and its conduction-band bottom 0.03 eV above r²SCAN's, whose gap is 2.33 eV with the supercell's settings. These values leave out spin–orbit coupling, which narrows the ground state's gap by 0.27 eV. Unless it is said below, a deep level stays put while those edges move, so its depth changes by that edge's shift.", "At a charge of +2, it has 4 Te at 2.45 Å and 5 Be at 2.79 to 2.97 Å. At a charge of +1, with one unpaired electron and 54% of the atoms' spin on one Be, it has 4 Be at 2.44 to 2.47 Å, 1 Se at 2.50 Å and 4 Te at 2.78 Å. At a charge of 0, it has 4 Be at 2.33 to 2.41 Å, 1 Se at 2.59 Å and 4 Te at 2.81 Å.", "These energies put the crystal 34 meV per atom above its competing phases of other formulas, so it is taken as level with them, which narrows the chemical potentials' range or fixes them.", "At a charge of +2 the defect can capture an electron from the conduction-band bottom, which frees 1.35 eV. The atoms then rearrange, by 7.8 amu^½ Å in mass-weighted distance, and give 0.55 eV to phonons, so the emission peaks at 0.81 eV. Of that relaxation, 0.04 eV is the correction for the cell's size, mostly for the ions' polarisation beyond it. The motion and its forces are only those within the cell. An atom moves by 1.5 Å or more, so that distance is too long if a like site lies nearer. By the forces that set off that motion, the phonons' mean energy is 11 meV, and so the Huang–Rhys factor is 48. That makes the band 0.19 eV wide at half its height in the cold, and 0.40 eV at 300 K. The two states' parabolas cross 0.30 eV up, which is the classical barrier to capture without light. Any error in HSE06's gap passes into these energies. One pair of parabolas doesn't describe so long a move, so the phonons' energy, the Huang–Rhys factor and the barrier can't be trusted. In our tests in GaN, this method's emission peaks were 0.15 to 0.9 eV too low.", "No run was made at a negative charge, since the search stops where PBEsol shows no level of the defect's own for more electrons, so such a state isn't ruled out.", "Each charge's spin was chosen at a k-point that splits degenerate levels, and in PBEsol unless another came close there, so a higher one may be the true one. Only its likeliest places were calculated, so a lower one may have been missed. Only the nearest neighbours are listed, so longer bonds may be left out. HSE06 often makes so wide a gap too narrow, by a few tenths of an eV or, in the widest, by over 2 eV, so levels may lie further from one edge or both than is given, and one just inside the true gap may be missed. The edges' error also passes into the formation energies of charged states, and of those with a shallow or localised carrier."], "on_the_method": {"known_error": "This sort of defect wasn't checked systematically, but donors' levels deeper than 0.1 eV were 0.4 eV from measured ones on average, and anion vacancies' 0.6 eV; formation energies were 0.5 eV off for Schottky and Frenkel pairs, nearly all in halides, and a like calculation of neutral oxygen vacancies was 0.8 eV off."}}, "run_times": {"this_property": ["Our DFT code, r²SCAN single point (10 atoms, 49 k-points): 9 s on 4 vCPUs (AMD EPYC).", "Our DFT code, HSE06 single point with band energies (10 atoms, 49 k-points, bands at 3 k-points): 67 s on 16 vCPUs (AMD EPYC).", "Our DFT code, r²SCAN single point with band energies (10 atoms, 144 k-points, bands at 4 k-points): 11 s on 4 vCPUs (AMD EPYC).", "Our DFT code, r²SCAN DFPT Γ-point phonons, permittivity and Born charges with their ground state (10 atoms, 81 k-points, further k-points of its own for the field's response): 34 s on 16 vCPUs (AMD EPYC).", "pydefect, finite-size charge corrections, 9 runs: 2 to 4 s each on 4 vCPUs (AMD EPYC), summing to 29 s.", "Its runs, timed or not, include those on the perfect crystal, and any on an element, but not those behind its hull of competing phases."]}}